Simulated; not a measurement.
{"formula": "C26H30N2NiO4P2S4", "space_group": "P-1", "property": "band gap", "method": {"name": "HSE06, without phonons or spin–orbit coupling", "program": "dft", "known_error": "In our tests on 44 magnetic insulators of 3d metals, HSE06 missed the measured gap, mostly an edge of absorption, by 0.7 eV on average, and was usually too wide."}, "notes": ["Excitations within a partly filled d shell can absorb light far below this gap.", "The remaining notes are on the crystal's structure and ground state.", "r²SCAN+rVV10 can choose the wrong magnetic order, or give one to a crystal that really has none."], "caution": "The crystal's structure or ground state is in some doubt; see the notes after the results.", "structure": {"cell": {"a": 6.851, "b": 9.104, "c": 12.165, "alpha": 76.25, "beta": 75.37, "gamma": 82.26}, "sites": [["N", "2i", 0.1109, 0.1753, 0.045], ["H", "2i", -0.0022, 0.0976, 0.3282], ["H", "2i", 0.0595, 0.5133, 0.8454], ["H", "2i", 0.0569, 0.5523, 0.3917], ["H", "2i", 0.079, 0.7001, 0.5324], ["H", "2i", 0.1333, 0.9773, 0.4285], ["H", "2i", 0.1746, 0.7245, 0.9029], ["H", "2i", 0.2238, 0.9852, 0.2768], ["H", "2i", 0.3102, 0.498, 0.1337], ["H", "2i", 0.2905, 0.2626, 0.4524], ["H", "2i", 0.3976, 0.0734, 0.4543], ["H", "2i", 0.4077, 0.0947, -0.0048], ["H", "2i", 0.4596, 0.2837, 0.7549], ["H", "2i", 0.4322, 0.2085, 0.32], ["H", "2i", 0.4094, 0.4651, 0.3163], ["H", "2i", 0.4506, 0.7055, 0.9488], ["Ni", "1a", 0, 0, 0], ["C", "2i", 0.0154, 0.716, 0.9115], ["C", "2i", 0.0496, 0.4008, 0.1216], ["C", "2i", 0.0857, 0.4667, 0.624], ["C", "2i", 0.0888, 0.9904, 0.3468], ["C", "2i", 0.1592, 0.6082, 0.5824], ["C", "2i", 0.1925, 0.3479, 0.6868], ["C", "2i", 0.2555, 0.4065, 0.1096], ["C", "2i", 0.3093, 0.1819, 0.0328], ["C", "2i", 0.3408, 0.635, 0.6046], ["C", "2i", 0.3748, 0.3747, 0.7069], ["C", "2i", 0.3873, 0.2949, 0.0641], ["C", "2i", 0.4187, 0.1917, 0.4136], ["C", "2i", 0.449, 0.5173, 0.6667], ["P", "2i", 0.0824, 0.1705, 0.7507], ["O", "2i", 0.0305, 0.1347, 0.6381], ["O", "2i", 0.3986, 0.7775, 0.5633], ["S", "2i", 0.1759, 0.8076, 0.1303], ["S", "2i", 0.2762, 0.0143, 0.8192]], "relaxed_in": "r²SCAN+rVV10", "starting_structure": "a measured one from the Crystallography Open Database"}, "values": {"band_gap_eV": 3.45, "gap_type": "direct", "valence_top_at": "Γ", "conduction_bottom_at": "Γ", "least_direct_gap_eV": 3.45}, "ground_state": {"method": "r²SCAN+rVV10", "program": "dft", "energy_above_hull_meV_per_atom": 207, "band_gap_eV": 2.1, "magnetic_order": "ferromagnetic", "kind_of_order_is_decided_in_this_method": false}, "notes_on_the_results": {"notes": ["Both edges belong to the majority spin.", "The remaining notes are on the crystal's structure and ground state.", "Its volume ends 6% smaller than in the measured structure from which it began. The calculation leaves out thermal and zero-point expansion.", "The magnetic order is undecided, since the lowest states are too close to rank with confidence.", "The gap depends on the order: in r²SCAN+rVV10 and on the same k-points, another state, with opposed spins and no net moment, has a gap that is 0.05 eV wider."]}, "run_times": {"this_property": ["HSE06 single point with band energies (69 atoms, 12 k-points, bands at 6 k-points, spin-polarised): 49 s on 32 vCPUs (Intel Xeon)."]}}